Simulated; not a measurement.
{"property": "formation energy and charge levels of a defect in a 2D semiconductor or insulator", "host": "monolayer h-BN (honeycomb)", "formula": "BN", "defect": "an adatom of N", "symbol": "N_ad", "series": ["Adatoms on monolayer h-BN, with what is put in changing", "Monolayers with N as an adatom, with the host changing"], "method": "Plane-wave PAW DFT in our DFT code, on a free-standing monolayer that repeats only in its plane, with no symmetry and no vibrations. r²SCAN+rVV10 made 89 rough relaxations in a cell of 50 sites at one k-point, from different sites, remade bonds, random moves and net spins, and from the lowest neutral shapes among 120 relaxations in the learned potential PET-MAD and in another. r²SCAN+rVV10 relaxed the lowest few at each charge in the main cell of 162 sites at Γ, and HSE06, which has no dispersion here, relaxed the lowest few of those, and each charge's shape at the next. r²SCAN+rVV10 also tried HSE06's lowest. rev-vdW-DF2 relaxed only r²SCAN+rVV10's lowest, or failing that HSE06's. Each of these three functionals has its own lattice, which is held. Forces were brought under 0.025 eV/Å. The charges from −2 to +2 were tried. The screened hybrid is a single point on HSE06's structure. It is r²SCAN with a share of exact exchange that follows the sheet's calculated screening, from 18% at short range to 100% at long range. Spin–orbit coupling is only in the values that name it, which are single points with any moment along the normal. Each listed charge's lowest state in the main cell was tested by our DFT code's search for lower electronic states. A charged cell is corrected to a lone defect by our own form of the dielectric-slab correction (after Komsa and others, Phys. Rev. X 4, 031044), with r²SCAN+rVV10's static polarisabilities and the far atoms' potentials.", "lab_check_and_known_error": "This kind missed its lab check for levels, sites and ionisation energies, and passed it for the type of doping. The levels were measured by tunnelling in Mo and W dichalcogenides on substrates, while these sheets are free, and are themselves uncertain by 0.1 to 0.35 eV. With spin–orbit shifts added, HSE06's one-electron levels missed 21 measured depths by 0.30 eV on average (14% of the gap, against a mark of 10%), mostly by being shallower, and ordered 87% of clearly different pairs rightly. Its charge transition levels missed 12 by 0.29 eV (15%), the screened hybrid's by 0.27 (14%), and both ordered only 55% rightly. HSE06 had the measured type of doping in 24 of 26 cases, and the site, shape or spin in 10 of 14, some of them measured on thicker crystals, and two hosts' ionisation energies missed by 3% on average. Before doubtful measurements were set aside those were 25 of 29, 10 of 15 and, for three hosts, 6%. No formation energy was checked against a measurement. In r²SCAN+rVV10, and mostly in Mo and W dichalcogenides, a cell about twice as large moved formation energies and levels by 0.02 eV on average (under 1% of the mean energy or gap), though a shallow carrier's can move by 0.2. In that functional VASP repeated 49 formation energies to 0.02 eV on average (0.7% of their mean size), and 99 levels to under 0.01 eV (0.3% of the gap). In 59 cases from across this kind, a search with three times the starts found an HSE06 state that was over 0.1 eV lower (4% of a typical gap) at 10 of 195 charges, by up to 0.85 eV, though at none in a Mo or W dichalcogenide.", "definitions": "A defect counts as named while its guests stay near their sites and no other atom leaves its own by most of a bond. Other defects of the same atoms, such as swaps, weren't searched in full. Charge transition levels are thermodynamic, between the lowest shapes and spins found at each charge, and include the weakly screened energy of charging a sheet in vacuum. Of the band gaps, only the screened hybrid's and G₀W₀'s have that energy too, so a level just beyond another method's edge (a negative depth) can be inside a free sheet's gap. The screened hybrid's depths can be a few tenths of an eV too large, as its gap is mostly wider than G₀W₀'s and lacks spin–orbit coupling. A substrate or a dielectric would narrow the gap, and make donors and acceptors shallower. A carrier spreads over the cell if its mean weight on the outer half of the atoms is over 60% of that on all. A charge that is only such a carrier isn't counted, and a method that doesn't hold a charge has no value for its levels. A defect that is positive at mid-gap acts as a donor, and one that is negative as an acceptor, while a neutral one may still be a deep trap. There two charges are given where a level lies within 0.1 eV, and a neutral defect's spread carrier counts as given up. The screening length is 2π times the in-plane polarisability. One-electron levels are Kohn–Sham eigenvalues above that method's valence band, aligned by the far atoms with no charge correction. They're among the ten bands on either side of the last filled one, less those that spread over the cell. Without spin or spin–orbit coupling each holds two electrons. HSE06's solid reservoirs have r²SCAN+rVV10's cells, which are scaled to its own minimum unless they hold layers, chains or molecules. In a limit that is rich in one of the host's elements, the monolayer sets the other's, and no further compound is considered. A method in which the monolayer is unstable against its elements has no such limits. Heights count from the bent sheet, and nearest atoms are in Å from the defect's middle, with z along the normal. Moments are Hirshfeld's. A small v is a vacancy.", "notes": ["The bottom of this sheet's conduction band is a weakly bound state near the vacuum level, so depths from it are less sure.", "At the charge +2, HSE06 didn't hold a further hole at the defect.", "At the charge -2, r²SCAN+rVV10 didn't hold a further electron at the defect."], "host_values": {"lattice_constants_Å": {"HSE06": [2.495], "r²SCAN+rVV10": [2.499], "rev-vdW-DF2": [2.509]}, "bonds_in_HSE06_Å": {"B–N": [1.44]}, "band_gap_eV": {"HSE06": 5.67, "screened hybrid": 7.72, "r²SCAN+rVV10": 5.21, "rev-vdW-DF2": 4.36, "r²SCAN+rVV10 with spin–orbit coupling": 5.21, "G₀W₀ from r²SCAN, on HSE06's structure": 7.34}, "valence_band_from_the_vacuum_eV": {"HSE06": -6.57, "screened hybrid": -7.85, "r²SCAN+rVV10": -6.04, "rev-vdW-DF2": -5.97, "r²SCAN+rVV10 with spin–orbit coupling": -6.04}, "static_screening_length_in_r²SCAN+rVV10_Å": 8.6, "formation_energy_eV_per_formula_unit": {"HSE06": -2.67, "r²SCAN+rVV10": -2.69, "rev-vdW-DF2": -2.55}}, "formation_energy_when_neutral_eV": {"from N₂ gas": {"HSE06": 4.76, "r²SCAN+rVV10": 4.59, "rev-vdW-DF2": 4.62}, "B-rich": {"HSE06": 7.43, "r²SCAN+rVV10": 7.28, "rev-vdW-DF2": 7.17}, "N-rich": {"HSE06": 4.76, "r²SCAN+rVV10": 4.59, "rev-vdW-DF2": 4.62}}, "energy_released_as_the_free_neutral_atom_joins_the_sheet_eV": {"HSE06": 0.14, "r²SCAN+rVV10": 0.2, "rev-vdW-DF2": 0.54}, "charge_with_the_Fermi_level_at_mid_gap": {"HSE06": "-1", "screened hybrid": "0 or -1", "r²SCAN+rVV10": "-1", "rev-vdW-DF2": "-1"}, "charges_stable_within_the_gap": {"HSE06": [1, 0, -1], "screened hybrid": [1, 0, -1]}, "charge_transition_levels": [{"transition": "(+1/0)", "from_the_vacuum_eV": {"HSE06": -6.28, "screened hybrid": -6.29, "r²SCAN+rVV10": -6.22, "rev-vdW-DF2": -6.43, "r²SCAN+rVV10 with spin–orbit coupling": -6.22}, "above_the_valence_band_eV": {"HSE06": 0.29, "screened hybrid": 1.56, "r²SCAN+rVV10": -0.18, "rev-vdW-DF2": -0.46, "r²SCAN+rVV10 with spin–orbit coupling": -0.18}, "below_the_conduction_band_eV": {"HSE06": 5.38, "screened hybrid": 6.16, "r²SCAN+rVV10": 5.39, "rev-vdW-DF2": 4.82, "r²SCAN+rVV10 with spin–orbit coupling": 5.39}}, {"transition": "(0/-1)", "from_the_vacuum_eV": {"HSE06": -4.08, "screened hybrid": -4.06, "r²SCAN+rVV10": -4.05, "rev-vdW-DF2": -4.37, "r²SCAN+rVV10 with spin–orbit coupling": -4.05}, "above_the_valence_band_eV": {"HSE06": 2.49, "screened hybrid": 3.79, "r²SCAN+rVV10": 2.0, "rev-vdW-DF2": 1.6, "r²SCAN+rVV10 with spin–orbit coupling": 2.0}, "below_the_conduction_band_eV": {"HSE06": 3.18, "screened hybrid": 3.93, "r²SCAN+rVV10": 3.21, "rev-vdW-DF2": 2.76, "r²SCAN+rVV10 with spin–orbit coupling": 3.21}}], "agreement_of_the_methods": "HSE06, r²SCAN+rVV10 and rev-vdW-DF2 agree on the sign of the formation energy from the elements, and span 0.17 eV, or 4% of the largest. HSE06, screened hybrid, r²SCAN+rVV10 and rev-vdW-DF2 agree on its charge at mid-gap, though a level lies close to there. From the vacuum, the 4 functionals' (+1/0) levels span 0.21 eV, or 4% of HSE06's gap. From the vacuum, the 4 functionals' (0/-1) levels span 0.32 eV, or 6% of HSE06's gap.", "states": [{"charge": 1, "method": "HSE06", "net_spin_μB": 2, "structure": "One N lies 1.72 Å from the sheet's middle plane, in line with a site of N along the normal, with 1 N at 1.40 Å. The sheet bends by 0.3 Å across the cell.", "largest_moments_μB": ["N 1.58", "N 0.18"], "Bader_charges_e": ["N -0.01"], "one_electron_levels_in_the_gap_eV": {"HSE06": ["4.15: up, empty, 66% on B, 34% on N", "5.52 (×2): up, empty, 74% on B, 26% on N", "5.59: up, empty, 50% on B, 50% on N", "2.14 (×2): down, empty, 87% on N, 13% on B", "4.30: down, empty, 69% on B, 31% on N", "5.62 (×3): down, empty, 66% on B, 34% on N"], "r²SCAN+rVV10 with spin–orbit coupling": ["1.15 (×2): empty", "3.40: empty", "3.59: empty", "4.77 (×2): empty", "4.86 (×2): empty", "5.11 (×4): empty", "5.17 (×4): empty"]}, "charge_correction_eV": 0.88, "nearest_atoms": ["N 0.00 0.00 2.02", "N 0.00 0.00 0.62", "B 1.33 0.77 0.29", "B -1.33 0.77 0.29", "B 0.00 -1.53 0.29"], "next_states_found": [{"higher_by_eV": {"HSE06": 0.33}, "net_spin_μB": 2, "structure": "One N lies 1.30 Å from the sheet's middle plane, with 1 N at 1.29 Å and 1 B at 1.51 Å. Of the host's atoms, these have drawn apart: B–N from 1.44 to 2.12 Å. The sheet bends by 0.8 Å across the cell."}, {"higher_by_eV": {"HSE06": 0.56}, "net_spin_μB": 0, "structure": "One N lies 1.31 Å from the sheet's middle plane, with 1 N at 1.30 Å and 1 B at 1.52 Å. Of the host's atoms, these have drawn apart: B–N from 1.44 to 2.10 Å. The sheet bends by 0.8 Å across the cell. Its moments are opposed (a broken-symmetry state), so this isn't a true gap between multiplets."}]}, {"charge": 0, "method": "HSE06", "net_spin_μB": 1, "structure": "One N lies 1.50 Å from the sheet's middle plane, bridging two atoms, with 1 B at 1.50 Å and 1 N at 1.51 Å. The sheet bends by 0.5 Å across the cell.", "largest_moments_μB": ["N 0.79", "N 0.05"], "Bader_charges_e": ["N -0.65"], "one_electron_levels_in_the_gap_eV": {"HSE06": ["0.24: up, filled, 86% on N, 14% on B", "5.50: up, empty, 62% on B, 38% on N", "0.41: down, filled, 85% on N, 15% on B", "3.59: down, empty, 86% on N, 14% on B", "5.61: down, empty, 65% on B, 35% on N"], "r²SCAN+rVV10 with spin–orbit coupling": ["0.31: filled", "0.50: filled", "2.60: empty", "4.63: empty", "4.79: empty"]}, "nearest_atoms": ["N 0.00 0.00 1.95", "B 0.79 0.46 0.75", "N -0.58 -0.33 0.59", "B -0.53 -1.80 0.38", "B -1.82 0.44 0.38", "N 2.01 -0.31 0.41", "N 0.74 1.89 0.41"], "next_states_found": [{"higher_by_eV": {"HSE06": 0.73}, "net_spin_μB": 1, "structure": "One N lies 0.88 Å from the sheet's middle plane, in line with a site of N along the normal, with 1 N at 1.51 Å and 3 B at 1.58 and 1.61 (×2) Å. The sheet bends by 0.2 Å across the cell."}]}, {"charge": -1, "method": "HSE06", "net_spin_μB": 0, "structure": "One N lies 0.93 Å from the sheet's middle plane, in line with a site of N along the normal, with 3 B at 1.57 Å and 1 N at 1.58 Å. The sheet bends by 0.1 Å across the cell.", "Bader_charges_e": ["N -1.48"], "one_electron_levels_in_the_gap_eV": {"HSE06": ["0.43: filled, 86% on N, 14% on B", "1.08 (×2): filled, 84% on N, 16% on B"], "r²SCAN+rVV10 with spin–orbit coupling": ["0.44 (×2): filled", "1.13 (×4): filled"]}, "charge_correction_eV": 0.9, "nearest_atoms": ["N 0.00 0.00 0.80", "B 1.18 0.68 0.01", "B -1.17 0.68 0.01", "B 0.00 -1.36 0.01", "N 0.00 0.00 -0.78", "N 1.24 2.17 0.01", "N 2.50 -0.01 0.01", "N -1.26 -2.15 0.01", "N -2.49 -0.01 0.00", "N -1.24 2.17 0.01", "N 1.26 -2.15 0.01", "B 0.00 2.88 0.01", "B -2.49 -1.44 0.00", "B 2.50 -1.44 0.01"]}], "lowest_neutral_shapes_of_the_search": [{"method": "r²SCAN+rVV10, roughly, in the small cell", "above_the_lowest_eV": 0.0, "net_spin_μB": 1, "structure": "One N lies 1.50 Å from the sheet's middle plane, bridging two atoms, with 1 B at 1.51 Å and 1 N at 1.53 Å. The sheet bends by 0.3 Å across the cell."}, {"method": "r²SCAN+rVV10, roughly, in the small cell", "above_the_lowest_eV": 0.5, "net_spin_μB": 1, "structure": "One N lies 0.92 Å from the sheet's middle plane, in line with a site of N along the normal, with 1 N at 1.55 Å and 3 B at 1.60 (×2) and 1.63 Å."}, {"method": "r²SCAN+rVV10, roughly, in the small cell", "above_the_lowest_eV": 1.21, "net_spin_μB": 1, "structure": "One N lies 2.75 Å from the sheet's middle plane, in line with a site of B along the normal, with 1 B at 2.75 Å. No covalent bond's length joins the N to the sheet."}, {"method": "r²SCAN+rVV10, roughly, in the small cell", "above_the_lowest_eV": 1.22, "net_spin_μB": 1, "structure": "One N lies 2.78 Å from the sheet's middle plane, in a hollow, with 3 B at 3.13 Å. No covalent bond's length joins the N to the sheet."}], "run_times": ["r²SCAN+rVV10 single point in our DFT code (50 atoms): 9 s on 4 vCPUs (AMD EPYC).", "r²SCAN+rVV10 rough relaxations of the search, up to eight in turn, in our DFT code, 18 runs (51 atoms): 23 to 3,137 s each on 4 vCPUs (AMD EPYC, Intel Xeon).", "relaxations with a learned potential, and not DFT (51 atoms): 9 s on one shared H100.", "relaxations with the learned potential PET-MAD, and not DFT (51 atoms): 166 s on 16 vCPUs (AMD EPYC).", "r²SCAN+rVV10 single point in our DFT code, 5 runs (162 to 163 atoms): 28 to 52 s each on 16 vCPUs (AMD EPYC).", "r²SCAN+rVV10 relaxation in our DFT code, 6 runs (163 atoms): 57 to 771 s each on 16 vCPUs (AMD EPYC).", "HSE06 single point in our DFT code (162 atoms): 16 s on one H200.", "HSE06 relaxation in our DFT code, 10 runs (163 atoms): 19 to 30 s each on one H200.", "HSE06 search for a lower electronic state in our DFT code, 3 runs (163 atoms): 24 to 33 s each on one H200.", "r²SCAN+rVV10 search for a lower electronic state in our DFT code, 3 runs (163 atoms): 71 to 143 s each on 16 vCPUs (AMD EPYC).", "screened hybrid single point in our DFT code (162 atoms): 33 s on one H200.", "screened hybrid single point with a search for a lower electronic state in our DFT code, 2 runs (163 atoms): 41 to 65 s each on one H200.", "rev-vdW-DF2 single point in our DFT code (162 atoms): 27 s on 16 vCPUs (AMD EPYC).", "rev-vdW-DF2 relaxation with a search for a lower electronic state in our DFT code, 3 runs (163 atoms): 46 to 186 s each on 16 vCPUs (AMD EPYC).", "r²SCAN+rVV10 spin–orbit single point in our DFT code (162 atoms): 14 s on one H200.", "r²SCAN+rVV10 spin–orbit single point with a search for a lower electronic state in our DFT code, 3 runs (163 atoms): 13 to 21 s each on one H200.", "screened hybrid single point with a search for a lower electronic state in our DFT code (163 atoms): 89 s on one H100."]}